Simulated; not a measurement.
{"formula": "La3Al3Sn2", "space_group": "Cmcm", "property": "Mössbauer parameters", "of": {"nucleus": "119Sn"}, "method": {"name": "r²SCAN", "program": "dft", "known_error": "In our tests its isomer shifts missed 27 measured ones by 0.12 mm/s on average, and its splittings were typically a quarter off, and too large for tin(II)."}, "notes": ["The parameters are for atoms at rest. Velocities are for the γ ray of 23.87 keV. The splitting has the sign of eQVzz, for the excited level's tabulated quadrupole moment Q of −132 mb (Stone, IAEA, INDC(NDS)-0833, 2021).", "The isomer shift is against CaSnO₃ or SnO₂, from the density at the nucleus by a straight line that is fitted to the measured shifts of 27 sites. How well it ranks similar crystals hasn't been tested.", "Spin–orbit coupling is left out, which can move the gradients at and beside Sn. In our tests it moved some heavy elements' by next to nothing, and Bi's in Bi₂Se₃ by over half."], "values": {"sites": {"Sn": {"isomer_shift_mm_per_s": 1.74, "quadrupole_splitting_mm_per_s": 0.85, "Vzz_1e21_V_per_m2": -9.73, "asymmetry": 0.6, "Vzz_axis": "at 87° to its shortest bond (to Al)"}}}, "structure": {"cell": {"a": 4.472, "b": 12.022, "c": 16.745}, "sites": [["La", "4c", 0, 0.0704, 0.25], ["La", "8f", 0, 0.3622, 0.0931], ["Al", "4c", 0, 0.8028, 0.25], ["Al", "8f", 0, 0.0611, 0.0597], ["Sn", "8f", 0, 0.3429, 0.616]], "relaxed_in": "r²SCAN", "starting_structure": "a guess, made by putting other elements into a known structure and scaling its cell"}, "ground_state": {"method": "r²SCAN", "program": "dft", "energy_above_hull_meV_per_atom": 78, "magnetic_order": "none"}, "notes_on_the_results": {"notes": ["By Löwdin's projections, Sn's valence shell holds 1.22 s and 2.97 p electrons, of which the p orbital along the axis of Vzz holds 1.12 electrons, and the two across it 0.93 each on average. These counts move charge from anions to cations, so they compare only between sites with like neighbours, and to about 0.03 electron. In our tests an imbalance of under 0.2 electron followed the gradient poorly. In a few test crystals an s electron was worth about +3.6 mm/s of shift, and a p electron −0.4."]}, "run_times": {"this_property": ["r²SCAN single point with electric field gradients, 2 runs (16 atoms): 22 s (480 k-points) and 31 s (192 k-points) on 16 vCPUs (AMD EPYC).", "r²SCAN single point (16 atoms, 192 k-points): 26 s on 16 vCPUs (AMD EPYC).", "Together these used 21 vCPU-minutes."]}}